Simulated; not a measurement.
{"what": "Modifying a surface, as before an etch: added Cl, on bare Al(111)", "coverage": "6 Cl atoms in the cell, which is 7.3 per nm², or 1/2 for each (1×1) cell of the unreconstructed face", "series": "The coverage changes, through 1, 3, 4, 6, 9 and 12 in the cell.", "method": "Plane-wave PAW DFT in our DFT code, with a smooth cutoff centred on 570 eV, a shifted 4×4 mesh, a dipole correction, and Gaussian smearing of 0.2 eV, extrapolated to zero. Slabs and gases were relaxed in r²SCAN+rVV10. RPBE and rev-vdW-DF2 are single points on the r²SCAN+rVV10 structures and lattice, and of those only rev-vdW-DF2 has dispersion. The cell keeps the untreated lattice, so a modified layer can be strained. Energies have no zero-point, thermal or spin–orbit terms, and none is a barrier. Each slab's energy had a search for lower electronic states, spin-polarised ones included. Each gas is the lowest of a few shapes, in each functional's own lowest spin, which needn't be the measured ground state.", "starting_surface": "Al₆₀, over 82.7 Å². The slab was cut from the bulk crystal, with 5 atomic layers. The lowest 2 are held at the bulk's places.", "search": "Basin hopping with short anneals, on the learned potentials PET-MAD-XS and PET-MAD-S (1.6), which have no spin, tried 9,206 structures, with the added atoms on the surface, in its bonds and beneath it. From the lowest, 200 more were tried on another learned potential. The lowest structures at a lower coverage (repeated at other sites) and with other added elements were also tried here, first on a learned potential. The surface's own atoms could move, but none was added or lost. A structure didn't count if a molecule had come off, if two like added atoms had bonded, if one lay among the held atoms, or if it stood over 6 Å above the starting top. DFT calculated 20 of them and relaxed 12, with PET-MAD-S choosing the optimiser's steps. DFT ranked them without spin, apart from the few that had a search for lower states. The lowest in this cell needn't be the real surface's form, nor one that it can reach.", "known_errors": "This kind's check against measurements passed for structures, and missed for energies and levels. In r²SCAN+rVV10, 25 bond lengths of adatoms on metals, Si and Ge were off by a mean 1.3% (0.03 Å), and the commonest site was right in all 30 layers, though for I on Ni(100) the lowest structure was a rebuilt one, and not the measured overlayer. It overbound H, O, Cl and I on metals by a mean 12% of the bond to the free atom (0.41 eV in 14 cases, against a mark of 8%), and by 28% in the four with a halogen. On those 14, rev-vdW-DF2 erred by 12% and RPBE by 5%. They take the lowest calculated coverage, which can be below the measured one. In r²SCAN+rVV10, eight changes of a work function, ionisation energy or electron affinity were off by a mean 38% (0.51 eV, against a mark of 25%), and 11 of 12 measured signs were right. The largest error was 87% (2.6 eV), for O on diamond, where the search found a rebuilt layer that the real surface needn't have. Against nine measured enthalpies of reactions among main-group gases, the bare electronic energies were off by a mean 2% (0.16 eV) in r²SCAN+rVV10, 8% in RPBE, 5% in rev-vdW-DF2 and 2% in HSE06. Against four of tungsten's fluorides, which also lack spin–orbit coupling, r²SCAN+rVV10 overbound by a mean 7% (0.9 eV). Removal energies haven't been checked against measurements, and aren't etch rates. They can jump by several eV between coverages, with how well the hole heals. Of about 1,600 whose remaining atoms another calculation also reached, a fifth were over 10% lower with the rest in its lowest known form. RPBE's removal energies can be far below the others'. In one test each on Si, TiN and HfO₂, relaxing the slabs in RPBE at its own volume raised them by 1, 5 and 19% (up to 0.65 eV), which closed under a fifth of that difference. A second search, twice as hard and from another seed, ended over 0.05 eV a cell above or below the first in 3 of 78 plain overlayers, and in 33 of 76 rebuilt layers. Those 33 differed by a median 3% of the mean reaction energy (0.04 eV), and four by over 10%. On the same structures and one k-point, VASP differed from our DFT code by a mean 0.7% in both 173 reaction energies (0.01 eV) and 100 removal energies (0.03 eV). Lower structures can still have been missed. A rebuilt layer's shift of levels depends on the structure that its search ended in, which all the methods share. In 76 such layers a second search moved it by a mean 22% (0.24 eV) in r²SCAN+rVV10, and by up to 2 eV, with a change of sign. It moved 78 plain overlayers' shifts by a mean 4%, and seven of those by 0.05 to 0.5 eV.", "lowest_structure_in_r²SCAN+rVV10": "Back bonds broken in the cell: 9. Added atoms that lie beneath a neighbour: 3. Atoms other than H, N, O, S and halogens that lie over 1.2 Å from the starting places that they best match: 1 Al (up to 5.6 Å; 1 lifted by over 1.5 Å, and at most 3.6).", "reaction_energies_eV (negative is downhill)": [{"reaction": "1/2 Cl₂(g) → Cl(surface)", "mean_from_the_starting_surface": {"r²SCAN+rVV10": -2.35, "RPBE": -1.89, "rev-vdW-DF2": -2.21}, "methods_on_its_sign": "they agree", "mean_from_4_to_6_in_the_cell": {"r²SCAN+rVV10": -2.51, "RPBE": -1.9, "rev-vdW-DF2": -2.3}}, {"reaction": "Cl(g) → Cl(surface)", "mean_from_the_starting_surface": {"r²SCAN+rVV10": -3.66, "RPBE": -3.19, "rev-vdW-DF2": -3.63}, "methods_on_its_sign": "they agree"}, {"reaction": "HCl(g) → Cl(surface) + 1/2 H₂(g)", "mean_from_the_starting_surface": {"r²SCAN+rVV10": -1.39, "RPBE": -0.99, "rev-vdW-DF2": -1.35}, "methods_on_its_sign": "they agree"}], "taking_off_an_atom": {"about": "The energy to take one atom of the surface into the gas, alone or with ligands from within 5 Å. PET-MAD-S ranked up to 12 unlike atoms that have enough within that reach, mostly with only their own and the nearest others, and DFT relaxed what the easiest of those left behind. That had no further search, so each value is an upper bound on its reaction's energy in this cell. A lone atom was taken from a modified site. Bonds and moves are net changes, since a like atom can drop into the hole. Only these products were tried.", "from_this_surface": [{"leaves_as": "AlCl₃(g)", "its_unpaired_electrons_in_r²SCAN+rVV10": 0, "energy_eV": {"r²SCAN+rVV10": 1.35, "RPBE": 0.57, "rev-vdW-DF2": 1.38}, "methods_on_the_sign": "they agree", "bonds_cut": {"Al–Cl": 1}, "net_bonds_gained_by_the_rest": {"Al–Cl": 1}, "its_ligands": "It had 3 of its 3 ligands already.", "atoms_tried": 8, "largest_move_of_the_rest_Å": 1.55}, {"leaves_as": "AlCl(g)", "its_unpaired_electrons_in_r²SCAN+rVV10": 0, "energy_eV": {"r²SCAN+rVV10": 2.56, "RPBE": 1.48, "rev-vdW-DF2": 2.01}, "methods_on_the_sign": "they agree", "bonds_cut": {"Al–Al": 8, "Al–Cl": 1}, "its_ligands": "It had 1 of its 1 ligand already.", "atoms_tried": 9, "largest_move_of_the_rest_Å": 0.8}], "from_the_starting_surface": [{"leaves_as": "Al(g)", "its_unpaired_electrons_in_r²SCAN+rVV10": 1, "energy_eV": {"r²SCAN+rVV10": 4.39, "RPBE": 3.73, "rev-vdW-DF2": 3.83}, "methods_on_the_sign": "they agree", "bonds_cut": {"Al–Al": 9}, "atoms_tried": 1, "largest_move_of_the_rest_Å": 0.04}]}, "the_modified_layer": {"about": "All in r²SCAN+rVV10, as means over each group. For the surface's own atoms, two numbers are the values before and after the modification. Bonds are judged by distance. A back bond joins two of the starting surface's atoms, other than H and terminal groups, and counts as broken once it's 25% longer or another atom has gone into it. ICOHP (more negative for a stronger covalent bond, and not a bond energy) and the bond order ICOBI come from our DFT code's own, still provisional projection, and compare only between bonds of the same elements. Bader's charges are left out where their basins are in doubt. Löwdin's depend on the projection, and show only trends.", "added_atoms": [{"atoms": "2 Cl, bonded to 2 Al", "height_over_those_Å": 1.74, "Bader_charge_e": -0.9, "Löwdin_charge_e": -0.16, "Cl–Al": {"length_Å": 2.355, "range_Å": [2.32, 2.39], "ICOHP_eV": -3.93, "ICOBI": 0.49}}, {"atoms": "2 Cl, bonded to 1 Al, with at least one of those over 0.6 Å above it", "height_over_those_Å": -0.8, "Bader_charge_e": -0.85, "Löwdin_charge_e": -0.24, "Cl–Al": {"length_Å": 2.169, "ICOHP_eV": -5.93, "ICOBI": 0.7}}, {"atoms": "1 Cl, bonded to 1 Al", "height_over_those_Å": 2.07, "Bader_charge_e": -0.81, "Löwdin_charge_e": -0.29, "Cl–Al": {"length_Å": 2.079, "ICOHP_eV": -7.36, "ICOBI": 0.93}}, {"atoms": "1 Cl, bonded to 2 Al, with at least one of those over 0.6 Å above it", "height_over_those_Å": 0.82, "Bader_charge_e": -0.86, "Löwdin_charge_e": -0.21, "Cl–Al": {"length_Å": 2.402, "range_Å": [2.19, 2.61], "ICOHP_eV": -4.06, "ICOBI": 0.49}}], "lowest_and_highest_added_atom_over_the_starting_top_Å": [1.68, 5.67], "mean_distance_to_the_nearest_like_added_atom_Å": {"Cl": 3.42}, "the_surface's_atoms": [{"atoms": "5 Al, bonded to 1 Cl of the added atoms", "rise_Å": -0.03, "Bader_charge_e": [0.01, 0.37], "change_of_Löwdin_charge_e": 0.13, "back_bonds_an_atom": {"before": 9.0, "kept": 8.0, "broken": 1.0}, "kept_back_bonds": {"to": "Al", "length_Å": [2.835, 2.831], "ICOHP_eV": [-1.94, -1.96], "ICOBI": [0.301, 0.293]}}, {"atoms": "1 lifted Al, bonded to 4 Cl of the added atoms", "rise_Å": 3.61, "Bader_charge_e": [0.01, 2.47], "change_of_Löwdin_charge_e": 0.87, "back_bonds_an_atom": {"before": 9.0, "kept": 0.0, "broken": 9.0}}], "broken_back_bonds_in_the_cell": 9}, "levels_eV": {"work_function_before_and_after": {"r²SCAN+rVV10": [4.19, 5.28], "RPBE": [4.02, 5.15], "rev-vdW-DF2": [4.24, 5.38]}, "its_change": {"r²SCAN+rVV10": 1.1, "RPBE": 1.13, "rev-vdW-DF2": 1.14}}, "other_structures": {"others_that_r²SCAN+rVV10_relaxed_to_within_0.01_to_0.2_eV_a_cell": 4, "some_with_other_sites_or_bonds (which needn't be the next lowest)": [{"r²SCAN+rVV10_energy_above_this_one_eV_a_cell": 0.01, "added_atoms": "2 Cl bonded to 2 Al; 2 Cl bonded to 2 Al, with at least one of those over 0.6 Å above it; 1 Cl bonded to 1 Al; 1 Cl bonded to 1 Al, with at least one of those over 0.6 Å above it. Broken bonds of the surface's own: 9."}, {"r²SCAN+rVV10_energy_above_this_one_eV_a_cell": 1.5, "added_atoms": "4 Cl bonded to 2 Al; 2 Cl bonded to 1 Al. Broken bonds of the surface's own: 0."}]}, "structure": {"about": "Relaxed in r²SCAN+rVV10, in Cartesian Å, and without its 36 deepest atoms.", "cell": [[9.77, 0.0, 0.0], [-4.885, 8.461, 0.0], [0.0, 0.0, 29.0]], "added": ["Cl 4.88 5.49 16.97", "Cl 3.93 7.49 14.17", "Cl -2.92 5.61 14.03", "Cl 3.76 4.04 13.96", "Cl 2.60 1.06 13.00", "Cl -0.27 2.86 12.98"], "others": ["Al 4.85 5.68 14.90", "Al 6.52 5.63 11.39", "Al 4.08 4.27 11.37", "Al 4.05 7.04 11.35", "Al 4.16 1.42 11.27", "Al 8.91 1.33 11.24", "Al -0.80 4.31 11.24", "Al -3.31 8.37 11.23", "Al 6.51 0.00 11.21", "Al 6.49 2.82 11.18", "Al 1.65 5.68 11.17", "Al -0.78 7.02 11.16", "Al 3.23 2.84 9.05", "Al 0.82 1.41 9.01", "Al 3.24 0.03 8.97", "Al -1.60 2.82 8.97", "Al 0.83 4.20 8.97", "Al 5.68 4.25 8.91", "Al 3.27 5.64 8.89", "Al 5.68 7.02 8.89", "Al 5.71 1.40 8.88", "Al -1.66 5.64 8.88", "Al 0.82 7.04 8.88", "Al 3.26 8.43 8.88"]}, "run_times": ["r²SCAN+rVV10 relaxation of the starting surface in our DFT code, with other functionals' single points (60 atoms): 284 s on 16 vCPUs (AMD EPYC).", "r²SCAN+rVV10 relaxations of a gas in our DFT code, with other functionals' single points, 7 runs (1 to 4 atoms): 29 to 1,029 s each on 8 vCPUs (AMD EPYC).", "relaxations with the treatment undone, on the learned potential PET-MAD-S (1.6): 31 s on 32 vCPUs (Intel Xeon).", "r²SCAN+rVV10 relaxations of the surfaces that products leave behind, in our DFT code, with other functionals' single points, 2 runs (59 to 62 atoms): 225 to 994 s each on 32 vCPUs (AMD EPYC, Intel Xeon).", "basin hopping on the learned potentials PET-MAD-XS and PET-MAD-S (1.6), 2 runs (66 atoms): 784 to 819 s each on 16 vCPUs (AMD EPYC, Intel Xeon).", "random changes to structures, with no calculation: 5 s on 4 vCPUs (AMD EPYC).", "relaxations with a learned potential, and not DFT, 4 runs (66 atoms): 1 to 12 s each on one shared H100.", "r²SCAN+rVV10 relaxations of a coverage's candidates in our DFT code, with other functionals' single points (66 atoms): 1,272 s on 32 vCPUs (AMD EPYC)."]}